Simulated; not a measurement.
{"formula": "Ag2ZrTeO6", "space_group": "R-3", "property": "elastic stiffness", "method": {"name": "r²SCAN, from the stresses under strains of about 1% with the atoms relaxed, at 0 K", "program": "dft", "known_error": "In our tests of r²SCAN on semiconductors and insulators without moments, the bulk modulus was typically 6% from the measured one (167 crystals), and the shear modulus 4%, mostly too high (57)."}, "notes": ["The constants are the independent ones, in Voigt's notation, with x along a and y in the plane of a and b.", "The first three moduli are a polycrystal's, as Hill's means of Reuss's and Voigt's bounds, and they give the sound speeds and the Debye temperature. The hydrostatic bulk modulus is a single crystal's, in the limit of zero pressure. The minimum conductivity is Cahill's estimate of what vibrations alone would carry in the same solid fully disordered, at high temperature, and isn't the crystal's.", "An elastically stable crystal can still have unstable vibrations.", "The values leave out spin–orbit coupling.", "The remaining notes are on the crystal's structure and ground state.", "r²SCAN puts Cu's and Ag's filled d levels too high, so such a compound's gap is typically 0.8 to 1.5 eV too narrow, and can close."], "values": {"bulk_modulus_GPa": 177, "shear_modulus_GPa": 74.2, "young_modulus_GPa": 195, "poisson_ratio": 0.32, "elastically_stable": true, "elastic_constants_GPa": {"C11": 294, "C12": 121, "C13": 130, "C33": 248, "C44": 72.1, "C14": -18.4, "C15": -2.7}, "density_g_per_cm3": 7.16, "hydrostatic_bulk_modulus_GPa": 177, "bulk_modulus_bounds_GPa": [177, 178], "shear_modulus_bounds_GPa": [72.0, 76.3], "universal_anisotropy_index": 0.3, "bulk_over_shear_modulus": 2.39, "young_moduli_along_x_y_z_GPa": [206, 206, 166], "linear_compressibilities_along_x_y_z_per_TPa": [1.7, 1.7, 2.24], "longitudinal_sound_speed_km_per_s": 6.21, "transverse_sound_speed_km_per_s": 3.22, "mean_sound_speed_km_per_s": 3.6, "debye_temperature_K": 465, "minimum_lattice_thermal_conductivity_W_per_m_K": 1.3}, "structure": {"cell": {"a": 5.553, "c": 13.817}, "sites": [["Ag", "6c", 0, 0, 0.2497], ["Zr", "3a", 0, 0, 0], ["Te", "3b", 0, 0, 0.5], ["O", "18f", 0.0159, 0.438, 0.2467]], "relaxed_in": "r²SCAN", "starting_structure": "a calculated one, made by putting other elements into a structure from the Materials Project or the Crystallography Open Database and relaxing it with the learned potential PET-OMat"}, "ground_state": {"method": "r²SCAN", "program": "dft", "energy_above_hull_meV_per_atom": 2, "magnetic_order": "none"}, "run_times": {"this_property": ["r²SCAN relaxation in a fixed cell for the elastic constants, 5 runs (10 atoms, 162 k-points): from 5 s (1 step) to 18 s (5 steps) on 16 vCPUs (AMD EPYC), summing to 66 s."]}}